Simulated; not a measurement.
{"formula": "Li10ZnP4S16", "space_group": "P1", "property": "orbital make-up of the electronic states", "method": {"name": "r²SCAN, with Löwdin's projections of the states", "program": "our DFT code", "known_error": "In our tests on 61 crystals, our DFT code and VASP agreed within 0.05 eV on a centre and 1 point on a share nine times in ten, but another choice of orbitals often changes a share by 10 to 60% of itself, and typically moves a centre by 0.1 eV, or by 0.3 for an early metal's d and 0.7 for a metal's p."}, "notes": ["Our DFT code projects the states on free atoms' orbitals, made orthogonal by Löwdin's method, and our own script averages over energy, so counts and shares are approximate.", "A shell's centre is the mean energy of the middle 80% of its filled states, over all its element's atoms, and its marks are the means around their 10% and 90% points. Its count includes its share of the bonds, so a formally empty shell has one too.", "In our tests against measurement (in arXiv:1505.05245 and arXiv:2007.11150), r²SCAN put the d states of Zn and Cd 1.6 to 3.2 eV too high.", "Energies are from the valence-band top, and states are counted down to −17 eV. A shell may have gaps between its marks, so its centre is a mean and needn't be a level. Weight in a distant band can pull a mark far out, and the centre too.", "The shares of the highest filled and the lowest empty state are means over any states that are degenerate with them. Those within 0.3 eV can differ, since a flatter band nearby can outweigh that state.", "The remaining notes are on the crystal's structure and ground state.", "The gap in r²SCAN is typically 20 to 30% too narrow, by our tests."], "caution": "Some of these results are doubtful; see the notes after them.", "structure": {"cell": {"a": 6.111, "b": 7.851, "c": 12.883, "alpha": 90.46, "beta": 90.34, "gamma": 90.16}, "sites": [["Li", "1a", 0, 0, 0], ["Li", "1a", 0.003, 0.0074, 0.5085], ["Li", "1a", 0.0069, 0.5173, 0.4992], ["Li", "1a", 0.012, 0.2605, 0.2693], ["Li", "1a", 0.0076, 0.233, 0.7641], ["Li", "1a", 0.4342, 0.9302, 0.8319], ["Li", "1a", 0.502, 0.5119, 0.1846], ["Li", "1a", 0.5077, 0.0179, 0.1819], ["Li", "1a", 0.5151, 0.7794, 0.4275], ["Li", "1a", 0.9965, 0.5163, 0.002], ["Zn", "1a", 0.5075, 0.4935, 0.6892], ["P", "1a", 0.0099, 0.7469, 0.7518], ["P", "1a", 0.5013, 0.2573, 0.438], ["P", "1a", 0.4979, 0.2733, 0.9345], ["P", "1a", 0.9992, 0.7634, 0.2559], ["S", "1a", 0.1059, 0.5463, 0.183], ["S", "1a", 0.1103, 0.9765, 0.1812], ["S", "1a", 0.1122, 0.7658, 0.4061], ["S", "1a", 0.116, 0.7526, 0.9011], ["S", "1a", 0.1204, 0.522, 0.6815], ["S", "1a", 0.15, 0.9514, 0.6829], ["S", "1a", 0.1607, 0.2609, 0.9379], ["S", "1a", 0.1659, 0.2591, 0.4416], ["S", "1a", 0.5964, 0.2484, 0.7793], ["S", "1a", 0.6062, 0.0494, 0.9965], ["S", "1a", 0.6021, 0.4901, 0.0008], ["S", "1a", 0.6092, 0.2669, 0.2877], ["S", "1a", 0.6111, 0.0563, 0.5189], ["S", "1a", 0.6094, 0.4821, 0.5114], ["S", "1a", 0.6639, 0.7658, 0.2536], ["S", "1a", 0.6771, 0.7539, 0.7247]], "relaxed_in": "r²SCAN", "starting_structure": "a calculated one from the Materials Project"}, "values": {"filled_shells": {"Zn 3d": {"electrons_per_atom": 10.0, "centre_eV": -6.15, "lower_mark_eV": -6.4, "upper_mark_eV": -5.3}, "P 3p": {"electrons_per_atom": 2.8, "centre_eV": null, "lower_mark_eV": null, "upper_mark_eV": -4.2}, "S 3p": {"electrons_per_atom": 4.8, "centre_eV": -1.98, "lower_mark_eV": -5.3, "upper_mark_eV": -0.4}}, "shares_within_0.3_eV_of_the_valence_band_top_percent": {"S 3p": 97, "the rest": 2}, "shares_within_0.3_eV_of_the_conduction_band_bottom_percent": {"S 3p": 47, "P 3p": 6, "the rest": 47}, "shares_of_the_highest_filled_state_percent": {"S 3p": 98, "the rest": 2}, "shares_of_the_lowest_empty_state_percent": {"S 3p": 46, "P 3p": 7, "the rest": 47}}, "ground_state": {"method": "r²SCAN", "program": "our DFT code", "energy_above_hull_meV_per_atom": 11, "magnetic_order": "none"}, "notes_on_the_results": {"notes": ["Part of P 3p lies far down, among the s bands, which pull its lower mark down to −12.5 eV, and can pull its centre too, which comes out at −7.30 eV, so neither is given as a value.", "The rest of the states lies in shells that aren't named, such as most elements' outer s, or in no orbital, as between the atoms. At the conduction-band bottom it is so large that the named shells are a poor description. Most metals' empty p shells aren't projected on, so their neighbours' counts and shares take in part of that weight."]}, "run_times": {"this_property": ["Our DFT code, r²SCAN single point with density of states (31 atoms, 48 k-points, 315-point k-mesh for the density of states): 4.7 min on 16 vCPUs (Intel Xeon)."]}}